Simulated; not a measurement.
{"formula": "Zr4N", "space_group": "Cmce", "property": "plasma frequency and Fermi velocity", "method": {"name": "r²SCAN", "program": "The DFT code and BoltzTraP2 26.3.1", "known_error": "In our tests on 28 metals, its plasma frequencies missed the measured ones by 13% in the median and were mostly too high, most of all in the magnets Fe and FeSn, at 1.7 and 2.6 times the measured."}, "notes": ["BoltzTraP2 interpolated the bands from 1233 irreducible k-points. The sums over the Fermi surface are at 300 K, without spin–orbit coupling. The plasma frequency is Drude's, unscreened. All electrons are taken to have one mean free path λ, which isn't calculated. Correlations that make electrons heavier are left out."], "structure": {"cell": {"a": 6.465, "b": 11.485, "c": 5.259}, "sites": [["Zr", "8e", 0.25, 0.0726, 0.25], ["Zr", "8f", 0, 0.1668, 0.77], ["N", "4a", 0, 0, 0]], "relaxed_in": "r²SCAN", "starting_structure": "a calculated one from the Alexandria database"}, "values": {"plasma_frequency_eV": 2.44, "rms_fermi_velocity_1e5_m_per_s": 2.91, "resistivity_times_mean_free_path_1e-16_ohm_m2": 25.3, "lowest_plasma_frequency_eV": 2.3, "highest_plasma_frequency_eV": 2.59, "resistivity_times_mean_free_path_along_best_axis_1e-16_ohm_m2": 22.5, "resistivity_times_mean_free_path_along_worst_axis_1e-16_ohm_m2": 28.7}, "ground_state": {"method": "r²SCAN", "program": "dft", "energy_above_hull_meV_per_atom": 0, "magnetic_order": "none"}, "notes_on_the_results": {"notes": ["The plasma frequency is 2.59 eV along c, 2.42 along a and 2.30 along b, with a root mean square of 2.44.", "The resistivity times λ is 22.5 × 10⁻¹⁶ Ω m² along c, 25.6 along a and 28.7 along b, with a harmonic mean of 25.3."]}, "run_times": {"this_property": ["r²SCAN single point with band energies, 7 runs (10 atoms, 252 k-points): from 7 s (bands at 186 k-points) to 37 s (bands at 1,233 k-points) on 16 vCPUs, summing to 1.9 min.", "BoltzTraP2, band interpolation and Boltzmann transport, 4 runs (10 atoms, 9 bands): from 3 s (186 irreducible k-points) to 11 s (1,233 irreducible k-points) on 4 vCPUs (AMD EPYC), summing to 24 s.", "Together these used 31 vCPU-minutes."]}}